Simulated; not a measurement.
{"formula": "TiCo10B3", "space_group": "Fm-3m", "property": "relaxed structure and formation energy", "method": {"name": "r²SCAN", "program": "dft", "known_error": "On magnetic metals in our tests, it missed measured formation enthalpies by 0.08 eV per atom and volumes by 2% on average. Its competing phases and elements may have used any of our builds. Put on one zero, their energies agreed within 0.13 meV per atom in nine of ten, but about one magnetic run in fifty ended in another state."}, "notes": ["A learned potential took the relaxation's first steps, and DFT finished it. No distortion of lower symmetry was looked for, except any that an order of spins or orbitals brings, so the crystal may be unstable against one.", "The hull is built from a list of measured and predicted phases of these elements, in the same method. Most of those were relaxed by a learned potential and then loosely by DFT, which in a few left the potential's cell as it was.", "In our tests the cohesive energies of 22 transition metals missed by 0.4 eV per atom on average, and a compound carries its elements' errors in proportion.", "The states at the Fermi level are averaged over about 0.1 eV.", "A label such as Co1 counts that element's sites, in the structure's order.", "The formation energy is relative to ω-Ti (lower in r²SCAN than its usual form), ferromagnetic fcc Co (lower in r²SCAN than its usual form) and α-rhombohedral B.", "Our list of phases has no other structure of this formula, so none was compared.", "r²SCAN puts the magnetic metals Cr, Fe and Co too low in energy beside many of their compounds, so one that has been made can seem unstable, most of all where that element is among its competing phases. In our tests, the formation energies of CoSb, Co₂P, Zr₂Co, HfCo₂, FeGe, FeSi and Cr₃Si lay about 0.1 to 0.2 eV per atom above measured ones, but those of Pt's alloys with Cr or Fe (CrPt₃, FePt, FePt₃ and Fe₃Pt) lay about as far below.", "r²SCAN can give a metal moments that are too large, or that the real one lacks, and can choose the wrong order."], "structure": {"cell": {"a": 10.363}, "sites": [["Ti", "8c", 0.25, 0.25, 0.25], ["Co", "32f", 0.3825, 0.3825, 0.3825], ["Co", "48h", 0, 0.1703, 0.1703], ["B", "24e", 0.2745, 0, 0]], "relaxed_in": "r²SCAN", "before_relaxation": {"source": "a calculated one from the Alexandria database", "space_group": "Fm-3m", "cell": {"a": 10.419}, "sites": [["Ti", "8c", 0.25, 0.25, 0.25], ["Co", "32f", 0.3823, 0.3823, 0.3823], ["Co", "48h", 0, 0.1684, 0.1684], ["B", "24e", 0.2745, 0, 0]]}}, "values": {"formation_energy_eV_per_atom": -0.189, "energy_above_hull_meV_per_atom": 91, "cohesive_energy_eV_per_atom": 5.23, "band_gap_eV": 0.0, "states_at_fermi_level_per_eV_per_atom": 0.75, "unenhanced_sommerfeld_coefficient_mJ_per_K2_per_mol_of_atoms": 1.77, "density_g_per_cm3": 7.99, "volume_Å3_per_atom": 9.94, "magnetic_order": "ferromagnetic", "kind_of_order_is_decided_in_this_method": true, "net_moment_μB_per_formula_unit": 11.05, "dimensions_of_bonding": 3, "is_polar": false, "nearest_neighbours_Å": {"Co–B": 2.05, "Ti–Co": 2.38}, "neighbours": {"Ti": "16 Co (4 at 2.38 and 12 at 2.84 Å)", "Co1": "3 B at 2.05 Å, 1 Ti at 2.38 Å and 9 Co (3 at 2.44 and 6 at 2.57 Å)", "Co2": "2 B at 2.07 Å (153° apart), 9 Co (1 at 2.34, 4 at 2.50 and 4 at 2.57 Å) and 2 Ti at 2.84 Å", "B": "8 Co (4 at 2.05 and 4 at 2.07 Å) [BCo₈ square antiprism]"}, "lowest_mixture_of_other_formulas": [{"formula": "Co", "share_of_atoms": 0.643}, {"formula": "TiB2", "space_group": "P6/mmm", "share_of_atoms": 0.214, "formation_energy_eV_per_atom": -1.115, "structure_is_from": "the Materials Project"}, {"formula": "CoB", "space_group": "Pnma", "share_of_atoms": 0.143, "formation_energy_eV_per_atom": -0.287, "structure_is_from": "the Materials Project"}], "energy_above_that_mixture_meV_per_atom": 91}, "run_times": {"relaxation_and_ground_state": ["The learned potential PET-OMat, first guess at the structure, which DFT may not use (28 atoms): 9 s on 4 vCPUs (AMD EPYC).", "r²SCAN single point, 2 runs (28 atoms, spin-polarised): 84 s (5×5×5 k-mesh, light settings) and 1.7 min (4×4×4 k-mesh) on 4 vCPUs (Intel Xeon).", "r²SCAN single point (28 atoms, 5×5×5 k-mesh, spin-polarised, light settings): 17 min on 32 vCPUs (Intel Xeon).", "r²SCAN relaxation, 2 runs (spin-polarised): 22 s (28 atoms, 5×5×5 k-mesh, 6 steps) and 2.5 min (56 atoms, 72 k-points, 7 steps) on 16 vCPUs (Intel Xeon).", "r²SCAN single point, 4 runs (28 atoms, light settings): from 11 s (5×5×5 k-mesh) to 50 s (128 k-points, spin-polarised) on 4 vCPUs (Intel Xeon), summing to 1.9 min.", "r²SCAN single point, 8 runs (spin-polarised): from 19 s (28 atoms, 7×7×7 k-mesh) to 2.9 min (28 atoms, 5×5×5 k-mesh, light settings) on 16 vCPUs, summing to 7.5 min.", "r²SCAN single point, with its SCF unconverged (28 atoms, 5×5×5 k-mesh, spin-polarised, light settings): 13 min on 16 vCPUs (Intel Xeon).", "r²SCAN single point with band energies (28 atoms, 7×7×7 k-mesh, bands at 47 k-points, spin-polarised): 35 s on 16 vCPUs (Intel Xeon).", "Together these used 16 vCPU-hours."]}}